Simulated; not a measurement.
{"formula": "SrIrSi2", "space_group": "Cmcm", "property": "electric field gradients and quadrupole couplings", "method": {"name": "r²SCAN", "program": "dft", "known_error": "These runs use's own PAW data, which differ from the ground state's."}, "notes": ["The gradients are for atoms at rest. Vzz is the tensor's principal value of largest size. A coupling is the size of eQVzz/h, for the isotope's tabulated quadrupole moment Q (Stone, IAEA, INDC(NDS)-0833, 2021). A site's number counts its element's sites in the structure's order.", "Spin–orbit coupling is left out, which can move the gradients at and beside Ir. In our tests it moved some heavy elements' by next to nothing, and Bi's in Bi₂Se₃ by over half."], "caution": "Some of these results are doubtful; see the notes after them.", "structure": {"cell": {"a": 4.487, "b": 17.264, "c": 4.058}, "sites": [["Sr", "4c", 0, 0.1048, 0.25], ["Ir", "4c", 0, 0.32, 0.25], ["Si", "4c", 0, 0.4592, 0.25], ["Si", "4c", 0, 0.7528, 0.25]], "relaxed_in": "r²SCAN", "starting_structure": "a calculated one from the Alexandria database"}, "values": {"sites": {"Sr": {"Vzz_1e21_V_per_m2": 2.92, "asymmetry": 0.18, "isotope": "87Sr", "quadrupole_coupling_size_MHz": 21.5, "highest_NQR_line_MHz": 3.58}, "Ir": {"Vzz_1e21_V_per_m2": 12.7, "asymmetry": 0.81, "Vzz_axis": "along c", "isotope": "191Ir", "quadrupole_coupling_size_MHz": 250, "highest_NQR_line_MHz": 138}, "Si1": {"Vzz_1e21_V_per_m2": 2.58, "asymmetry": 0.29}, "Si2": {"Vzz_1e21_V_per_m2": 2.48, "asymmetry": 0.41}}}, "ground_state": {"method": "r²SCAN", "program": "dft", "energy_above_hull_meV_per_atom": 29, "magnetic_order": "none"}, "notes_on_the_results": {"notes": ["By Löwdin's projections in the DFT code, Ir's d orbitals hold 8.14 electrons, and dxy + dx²−y² − (dxz + dyz)/2 − dz² is −0.01, with z along the axis of Vzz. These counts move charge from anions to cations, so they compare only between sites with like neighbours, and to about 0.03 electron. A positive imbalance makes Vzz more positive, but uneven p orbitals, which aren't counted, often outweigh it.", "The gradient at Ir is less sure than the known error says.", "At Sr, Si1 and Si2, a coarser mesh of k-points may change the gradient by up to a quarter, or by 0.04 × 10²¹ V/m² where it is small.", "Where the asymmetry is near 1, Vzz's sign and axis say little.", "The remaining notes are on the crystal's structure and ground state.", "Another structure of this formula, one built by analogy with a form of BaIrSi₂, in space group C222_1, lies 26 meV per atom below the crystal."]}, "run_times": {"this_property": ["r²SCAN single point with electric field gradients (8 atoms, 2,500 k-points): 2.0 min on 4 vCPUs (Intel Xeon).", "r²SCAN single point with electric field gradients on a coarser k-mesh as a check (8 atoms, 1,200 k-points): 32 s on 4 vCPUs (Intel Xeon).", "r²SCAN single point (8 atoms, 576 k-points): 25 s on 4 vCPUs (AMD EPYC).", "Together these used 12 vCPU-minutes."]}}